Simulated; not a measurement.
{"material": "amorphous Si₅₀Al₂₅Ti₂₅ oxide", "nominal_atomic_percent": {"Al": 8.7, "O": 65.22, "Si": 17.39, "Ti": 8.7}, "how_its_cells_were_made": "The learned potential PET-MAD-S 1.6 cooled 6 melts of about 100 atoms (starting temperature 3700 to 4200 K) at 81 to 93 K/ps, with its pressure corrected to DFT's, to 45% of their starting temperature, and then to 300 K in a few ps. VASP, in r²SCAN+rVV10 without spin, then relaxed each glass's atoms and volume at 0 K. Springs kept the hot anions from pairing. So fast a quench leaves more disorder than a real glass has, and the composition may really crystallise or unmix.", "cell": "Number 5 of 6. One cell's values scatter about the glass's.", "atoms_in_the_cell": {"Al": 10, "O": 67, "Si": 18, "Ti": 8}, "structure": {"method": "A learned potential's quench, last relaxed in r²SCAN+rVV10 by our DFT code.", "cubic_cell_side_angstrom": 11.304, "positions_angstrom": {"Al": [[10.67, 0.34, 1.75], [2.47, 5.05, 2.53], [3.67, 10.45, 10.89], [1.46, 2.31, 3.58], [10.81, 4.72, 3.8], [8.35, 8.51, 5.99], [9.25, 0.15, 6.76], [9.9, 7.18, 4.31], [9.25, 4.28, 8.68], [4.18, 3.53, 0.46]], "O": [[10.28, 3.17, 9.54], [7.37, 3.92, 5.55], [9.79, 4.99, 7.22], [0.93, 0.69, 9.11], [0.1, 9.16, 9.18], [6.56, 7.2, 9.52], [5.58, 4.32, 0.94], [0.34, 1.45, 4.64], [11.21, 8.19, 3.57], [8.35, 0.43, 8.19], [4.32, 9.56, 0.92], [3.2, 2.36, 1.4], [0.96, 1.2, 2.16], [11.27, 5.77, 5.18], [4.91, 3.13, 6.03], [2.91, 4.83, 0.75], [7.72, 1.56, 10.41], [2.32, 8.38, 7.17], [5.98, 1.77, 8.37], [8.82, 5.62, 9.72], [0.46, 4.96, 10.74], [6.82, 1.45, 1.49], [4.41, 2.83, 10.22], [4.29, 9.4, 5.89], [3.01, 2.32, 4.28], [7.2, 7.77, 6.99], [10.91, 10.43, 0.39], [0.86, 2.44, 0.01], [9.01, 8.46, 10.75], [4.7, 7.55, 7.77], [0.41, 6.65, 7.82], [1.38, 1.8, 6.81], [10.14, 11.14, 3.38], [3.89, 5.3, 3.39], [7.2, 4.39, 2.94], [7.98, 0.84, 3.78], [1.58, 3.26, 9.0], [6.14, 6.06, 4.66], [4.88, 7.79, 3.18], [3.74, 6.9, 5.41], [8.13, 3.61, 0.66], [3.39, 1.38, 8.35], [8.48, 10.25, 5.71], [9.26, 1.73, 5.98], [1.65, 6.6, 1.98], [2.26, 0.16, 0.15], [3.66, 10.43, 3.56], [6.43, 10.54, 2.96], [2.49, 9.61, 9.84], [9.87, 7.56, 6.16], [1.16, 4.04, 3.19], [8.99, 9.5, 1.84], [6.16, 5.35, 7.64], [8.48, 8.37, 4.18], [4.42, 0.61, 5.67], [10.94, 11.06, 6.64], [7.91, 3.17, 8.24], [5.5, 1.82, 3.7], [9.46, 1.38, 1.16], [4.83, 0.17, 10.16], [11.11, 7.93, 0.88], [7.49, 6.15, 0.88], [2.0, 10.83, 5.54], [10.5, 6.01, 2.63], [9.93, 3.26, 3.63], [2.25, 6.97, 9.97], [8.83, 5.76, 4.46]], "Si": [[9.93, 9.06, 0.59], [3.56, 10.65, 5.19], [4.43, 2.05, 4.93], [6.2, 6.97, 7.96], [4.67, 6.48, 4.15], [0.82, 0.55, 5.95], [10.67, 6.18, 6.67], [3.77, 8.03, 6.56], [4.66, 1.53, 9.34], [7.58, 1.65, 8.83], [8.09, 2.0, 0.61], [7.41, 5.07, 4.38], [1.93, 1.57, 0.86], [6.59, 0.91, 2.98], [7.08, 4.64, 1.35], [0.18, 7.26, 2.32], [1.85, 1.81, 8.33], [0.41, 3.44, 10.13]], "Ti": [[4.84, 9.48, 2.59], [1.37, 7.95, 8.63], [7.99, 6.88, 10.58], [8.54, 10.14, 3.54], [0.92, 10.49, 10.08], [6.38, 3.7, 6.99], [1.72, 6.05, 0.03], [9.67, 1.66, 4.31]]}}, "density": {"method": "The volume that VASP's r²SCAN+rVV10 gave after the learned potential's quench.", "known_error": "It was 4% from the measured density (root mean square) in 45 oxide glasses and dense films.", "g_per_cm3": 2.56}, "thermal_conductivity": {"method": "Calculated by the harmonic theory of Allen and Feldman, in r²SCAN+rVV10 without spin, by our plane-wave PAW DFT code. That relaxed the cell's atoms again at its volume, to 0.003 eV/Å, and found its force constants by perturbation theory, at 500 eV and Γ. They were interpolated to 4×4×4 wavevectors, with the long-ranged forces of the Born charges. A mode's diffusivity sums its couplings to the others by the heat flux, and we gave that sum's delta function a Gaussian's standard deviation of 1.4 meV, which is four spacings of the lower half of the modes. The modes have Bose–Einstein statistics, and the structure is frozen at every temperature. Anharmonicity, the long free paths of sound waves, any electrons' heat and a film's interfaces are left out.", "known_error": "It usually reads low, and it failed its check on films. For about 55 bulk oxide glasses at room temperature, it gave a median 0.8 of the measured value, and 0.65 to 1.1 for eight in ten. About a quarter of those were measured as diffusivities, which we multiplied by our own heat capacities. For 19 oxide and nitride films the median was 0.8 too, but that range was 0.5 to 1.6, and it predicted the changes between one laboratory's films no better than assuming none. In–Zn and In–Ga–Zn oxides read 0.45 to 0.75, and no oxide of Hf or Zr could be checked. Other temperatures are nearly unchecked, and the cold values can be much lower still, as Si₃N₄'s was at 100 K.", "at_300_k_w_per_m_k": 0.878, "along_x_y_and_z_at_300_k_w_per_m_k": [0.909, 0.828, 0.896], "by_temperature_w_per_m_k": {"100 K": 0.433, "150 K": 0.603, "200 K": 0.723, "250 K": 0.811, "300 K": 0.878, "400 K": 0.969, "500 K": 1.03, "600 K": 1.06}}, "dielectric_response": {"method": "Perturbation theory in r²SCAN+rVV10 by our DFT code, on a shifted 2×2×2 mesh, with the ions' part from the harmonic modes at Γ. One soft mode can dominate that part in a cell.", "known_error": "These weren't themselves checked against measurements. In 356 oxide cells both constants were a median 2% above those of a method in VASP, whose static constant erred by about 25% against measured oxides. That one was 1.6 to 1.8 times too high for five of nine films with much La or Zr, and only 0.4 to 0.6 of the four highest measured constants, those of Nb₂O₅, SrTa₂O₆, LaLuO₃ and a bismuth borate.", "electronic_dielectric_constant": 2.65, "static_dielectric_constant": 6.55, "mean_born_charges_e": {"Al": 2.82, "O": -1.78, "Si": 3.39, "Ti": 3.79}}, "run_times": ["r²SCAN+rVV10 relaxation, perturbation theory with a field and Allen–Feldman sums in our DFT code (103 atoms): 514 s on 16 vCPUs (AMD EPYC)."]}